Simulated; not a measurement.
{"material": "I4/mcm CsN₃(112) on I4/mmm PbF₄(001)", "family": "junctions of semiconductors and insulators", "design": {"substrate": "PbF4", "film": "CsN3", "fit": 1}, "method": "One abrupt interface between two stoichiometric slabs in vacuum, at 0 K, with the film strained to the substrate. Indices are on the axes of each space group's standard setting. Each crystal was relaxed beforehand in r²SCAN+rVV10 in VASP. The learned potential PET-MAD ranked its faces and endings, and with D3 chose the arrangement, and but for magnetic metals and some other magnets set the film's thinning and inner displacements and each slab's far face, which DFT holds as they are. r²SCAN+rVV10 in our DFT code (PAW, 480 eV, dipole correction) relaxed up to 6 Å on each side of the interface, and the same atoms of each slab alone, for up to three pairs of endings. The values are those of the pair with the highest work of separation less the cost of its two cuts, which is the potential's less what the bare slabs gain in DFT. Band edges are those of the unstrained bulk crystals in HSE06, plus any spin–orbit shift from r²SCAN in VASP, lined up by the atoms' potentials in each slab's middle, and followed to the interface along any field there.", "check_against_measurements": {"summary": "The valence offsets were compared with published measurements on 103 pairs, whatever face was measured, and the conduction offsets on 40, many of them derived from measured gaps. They were 0.91 and 0.93 eV off (root mean square). Half of the valence offsets were within 0.38 eV, but 19 missed by over 1 eV, and the worst by 3.9 eV. Sorted afterwards, those with a face that is said to be made neutral by a partly filled plane, or with a warning of a field, did no better than predicting no change, and those with a gap of over 6 eV were about 1.2 eV off. The work and the dipole are unchecked. About a fifth of the library was added after this comparison: most of its magnets, ordered alloys and semimetals, every crystal of over 24 atoms, and those with Pr, Nd or a noble gas.", "properties": {"valence offset": {"bar": "missed, with a mean error in a change of 0.92 eV, against a bar of 0.35 and 1.76 for predicting no change", "least_change_taken_as_resolved": "0.95 eV"}, "conduction offset": {"bar": "missed, with a mean error in a change of 0.70 eV, against a bar of 0.35 and 1.42 for predicting no change", "least_change_taken_as_resolved": "0.95 eV"}}}, "known_limit": "Our DFT code often warns that a k-mesh, which is shifted off Γ, lacks the crystal's symmetry. For 107 bulk crystals with that warning, the HSE06 gaps were within 0.1 eV of VASP's. Its effect on the slabs is untested.", "warnings": ["Nothing tests how far the two crystals would react in time, or whether this interface could be grown. Other faces, endings or oxygen contents can give very different values."], "caution": "Some of these results are doubtful; see the notes after them.", "substrate": {"formula": "PbF4", "space_group": "I4/mmm", "lattice_lengths_A": [4.281, 4.281, 7.691], "face": "(001)", "cells_in_the_ending": 1, "outer_planes_before_relaxing": "F, PbF₂ at 2.0 Å", "on_the_relaxed_bare_face": "each element's outermost atom lies at a depth of 0.0 Å for F and 2.0 Å for Pb", "hse06_gap_eV": 3.76, "r2scan_rvv10_gap_without_spin_orbit_coupling_eV": 2.58, "spin_orbit_coupling_included": true, "bare_ionisation_energy_eV": 12.16, "bare_electron_affinity_eV": 8.41}, "film": {"formula": "CsN3", "space_group": "I4/mcm", "lattice_lengths_A": [6.496, 6.496, 7.977], "face": "(112)", "cells_in_the_ending": 1, "outer_planes_before_relaxing": "N, Cs₂N₄ at 0.8 Å, N at 1.6 Å", "on_the_relaxed_bare_face": "each element's outermost atom lies at a depth of 0.0 Å for N and 0.4 Å for Cs", "note": "The lattice lengths are the unstrained crystal's, and the bare levels the strained film's.", "hse06_gap_eV": 5.4, "r2scan_rvv10_gap_without_spin_orbit_coupling_eV": 4.51, "spin_orbit_coupling_included": true, "bare_ionisation_energy_eV": 5.42, "bare_electron_affinity_eV": 0.02}, "fit": "2 cells of CsN₃(112) on 6 of PbF₄(001), with [11-1] along [110], in 109.9 Å² and 246 atoms; the film is strained by −0.5% and −1.2% in the plane and +0.1% along its normal", "values": {"valence_offset_eV": 3.21, "conduction_offset_eV": 4.86, "work_of_separation_J_per_m2": 0.5, "shortest_distance_across_A": 2.88, "interface_dipole_eV": -3.53, "alignment": "staggered (type II), with the lower conduction edge in PbF₄ and the higher valence edge in CsN₃"}, "standard_errors": {"valence_offset_eV": 0.2, "conduction_offset_eV": 0.2, "interface_dipole_eV": 0.2}, "definitions": {"valence_offset_eV": "The film's valence edge less the substrate's.", "conduction_offset_eV": "The film's conduction edge less the substrate's.", "work_of_separation_J_per_m2": "The energy to part the interface into two relaxed slabs, with the film still strained.", "shortest_distance_across_A": "The shortest distance between an atom of the substrate and one of the film.", "interface_dipole_eV": "How far joining raises the film's levels against the substrate's, from where a common vacuum level puts them.", "standard_errors": "Rough allowances for tied endings, a field in a slab, charge in r²SCAN's bands or a semimetal's gap on the k-mesh. They aren't statistical, and leave out the method's own error."}, "search": ["the learned potential PET-MAD, with D3's dispersion, relaxed 32 placings, and has a work of separation of 0.83 J/m² for this one", "PbF₄ ends, before relaxing and in one cell of its face, in F, PbF₂ at 2.0 Å", "CsN₃ ends, before relaxing and in one cell of its face, in N, Cs₂N₄ at 0.8 Å, N at 1.6 Å"], "other_endings": [], "bonding": "shortest distance across 2.88 Å (N–F, the film's atom first); contacts within 1.17 times their covalent radii and 0.7 Å of both atoms' shortest: Cs–F 13.6 per nm² at 2.93–3.51 Å", "structure": {"cell_A": [[4.281, 4.281, 0.0], [-12.842, 12.842, 0.0], [0.0, 0.0, 50.4]], "symbols": "F Pb F F F F Pb F F F F Pb F F F F Pb F F F F Pb F F F F Pb F F F F Pb F F F F Pb F F F F Pb F F F F Pb F F F F Pb F F F F Pb F F F F Pb F F F F Pb F F F F Pb F F F F Pb F F F F Pb F F F F Pb F F F F Pb F F F F Pb F F F F Pb F F F F Pb F F F F Pb F F F F Pb F F F F Pb F F F F Pb F F F F Pb F F F F Pb F F F F Pb F F F F Pb F F F N Cs Cs N N N N N N Cs Cs N N N N N N Cs Cs N N N N N N Cs Cs N N N N N N Cs Cs N N N N N N Cs Cs N N N N N N Cs Cs N N N N N N Cs Cs N N N N N N Cs Cs N N N N N N Cs Cs N N N N N N Cs Cs N N N N N N Cs Cs N N N N N", "substrate_atoms": 150, "positions_from_the_learned_potential_A": [[-4.29, 12.85, 6.56], [-4.28, 12.84, 8.51], [-8.57, 10.7, 8.47], [-6.43, 8.56, 8.47], [-6.42, 10.7, 10.53], [-8.56, 8.57, 10.48], [-6.42, 10.7, 12.51], [-6.42, 8.56, 12.51], [-8.56, 10.7, 12.51], [-8.56, 8.56, 14.37], [-6.42, 10.7, 14.49], [-8.56, 8.56, 16.35], [-8.56, 10.7, 16.35], [-6.42, 8.56, 16.35], [-6.42, 10.7, 18.22], [-4.28, 12.84, 18.33], [-6.42, 10.7, 20.2], [-6.42, 8.56, 20.2], [-8.56, 10.7, 20.2], [-4.34, 12.86, 21.97], [-6.41, 10.69, 22.21], [-4.42, 12.95, 23.94], [-8.56, 10.81, 24.23], [-6.56, 8.63, 24.19], [-8.65, 8.73, 25.96], [-8.57, 12.85, 6.56], [-8.57, 12.84, 8.51], [-8.57, 14.98, 8.47], [-6.43, 12.84, 8.47], [-10.7, 10.7, 10.53], [-8.56, 12.85, 10.48], [-10.7, 10.7, 12.51], [-6.42, 12.84, 12.51], [-8.56, 14.98, 12.51], [-8.56, 12.84, 14.37], [-6.42, 14.98, 14.49], [-8.56, 12.84, 16.35], [-8.56, 14.98, 16.35], [-6.42, 12.84, 16.35], [-10.7, 10.7, 18.22], [-8.56, 12.84, 18.33], [-10.7, 10.7, 20.2], [-6.42, 12.84, 20.2], [-8.56, 14.98, 20.2], [-8.64, 12.94, 22.06], [-10.68, 10.69, 22.22], [-8.73, 12.95, 24.03], [-8.73, 15.09, 24.42], [-6.56, 12.89, 24.26], [-8.61, 12.91, 26.06], [-0.01, 8.56, 6.56], [-0.0, 8.56, 8.51], [-4.29, 6.42, 8.47], [-2.14, 4.28, 8.47], [-2.14, 6.42, 10.53], [-4.28, 4.29, 10.48], [-2.14, 6.42, 12.51], [-2.14, 4.28, 12.51], [-4.28, 6.42, 12.51], [-4.28, 4.28, 14.37], [-2.14, 6.42, 14.49], [-4.28, 4.28, 16.35], [-4.28, 6.42, 16.35], [-2.14, 4.28, 16.35], [-2.14, 6.42, 18.22], [-0.0, 8.56, 18.33], [-2.14, 6.42, 20.2], [-2.14, 4.28, 20.2], [-4.28, 6.42, 20.2], [-0.12, 8.59, 22.07], [-2.14, 6.41, 22.22], [-0.16, 8.64, 24.04], [-4.34, 6.49, 24.29], [-2.3, 4.21, 24.22], [-0.11, 8.59, 26.09], [-4.29, 8.56, 6.56], [-4.28, 8.56, 8.51], [-4.29, 10.7, 8.47], [-2.14, 8.56, 8.47], [-6.42, 6.42, 10.53], [-4.28, 8.57, 10.48], [-6.42, 6.42, 12.51], [-2.14, 8.56, 12.51], [-4.28, 10.7, 12.51], [-4.28, 8.56, 14.37], [-2.14, 10.7, 14.49], [-4.28, 8.56, 16.35], [-4.28, 10.7, 16.35], [-2.14, 8.56, 16.35], [-6.42, 6.42, 18.22], [-4.28, 8.56, 18.33], [-6.42, 6.42, 20.2], [-2.14, 8.56, 20.2], [-4.28, 10.7, 20.2], [-4.27, 8.58, 22.03], [-6.42, 6.43, 22.21], [-4.42, 8.64, 24.0], [-4.46, 10.79, 24.28], [-2.29, 8.65, 24.41], [-4.54, 8.69, 26.04], [4.27, 4.28, 6.56], [4.28, 4.28, 8.51], [-0.01, 2.14, 8.47], [-10.71, 12.84, 8.47], [2.14, 2.14, 10.53], [0.0, 0.0, 10.48], [2.14, 2.14, 12.51], [-10.7, 12.84, 12.51], [-0.0, 2.14, 12.51], [0.0, 0.0, 14.37], [2.14, 2.14, 14.49], [0.0, 0.0, 16.35], [-0.0, 2.14, 16.35], [-10.7, 12.84, 16.35], [2.14, 2.14, 18.22], [4.28, 4.28, 18.33], [2.14, 2.14, 20.2], [-10.7, 12.84, 20.2], [-0.0, 2.14, 20.2], [-8.59, 17.06, 22.01], [-10.69, 14.99, 22.21], [4.13, 4.36, 23.97], [-0.02, 2.21, 24.03], [-10.85, 12.81, 24.31], [-0.25, 0.28, 26.0], [-0.01, 4.28, 6.56], [-0.0, 4.28, 8.51], [-0.01, 6.42, 8.47], [2.14, 4.28, 8.47], [-2.14, 2.14, 10.53], [0.0, 4.29, 10.48], [-2.14, 2.14, 12.51], [2.14, 4.28, 12.51], [-0.0, 6.42, 12.51], [0.0, 4.28, 14.37], [2.14, 6.42, 14.49], [-0.0, 4.28, 16.35], [-0.0, 6.42, 16.35], [2.14, 4.28, 16.35], [-2.14, 2.14, 18.22], [-0.0, 4.28, 18.33], [2.14, 6.42, 20.2], [2.14, 4.28, 20.2], [-0.0, 6.42, 20.2], [-0.05, 4.37, 21.95], [-2.14, 2.15, 22.2], [-0.17, 4.34, 23.91], [-0.14, 6.47, 24.33], [1.98, 4.45, 24.21], [-0.18, 4.16, 25.92], [-3.15, 5.16, 43.84], [-0.12, 4.9, 43.65], [-3.31, 8.2, 43.64], [-3.88, 4.41, 43.33], [-0.63, 1.21, 43.5], [-1.5, 1.98, 43.65], [0.25, 0.44, 43.36], [-0.33, 7.93, 42.8], [1.8, 3.62, 41.43], [-5.72, 5.72, 40.46], [1.76, 6.74, 40.6], [1.21, 3.04, 40.59], [-1.97, 6.22, 40.61], [-2.79, 7.06, 40.63], [-1.14, 5.38, 40.58], [0.62, 2.46, 39.76], [-3.6, 4.35, 38.3], [-0.66, 4.35, 37.38], [-3.68, 7.7, 37.59], [-0.04, 8.17, 37.49], [3.18, 4.97, 37.48], [2.09, 5.32, 37.73], [-0.01, 0.33, 37.23], [-0.74, 7.7, 36.67], [1.45, 2.98, 35.29], [-2.03, 9.4, 34.37], [1.37, 6.33, 34.58], [0.73, 2.52, 34.47], [-2.47, 5.74, 34.47], [-3.56, 6.09, 34.72], [-1.38, 5.38, 34.21], [0.03, 2.05, 33.65], [0.16, 8.23, 32.35], [-1.08, 3.92, 31.08], [-4.32, 7.05, 31.44], [-0.52, 7.64, 31.59], [2.6, 4.37, 31.57], [1.81, 5.23, 31.66], [3.39, 3.5, 31.5], [-1.2, 7.05, 30.84], [1.39, 3.17, 28.66], [-2.41, 8.56, 28.1], [1.62, 6.18, 27.18], [0.61, 2.31, 28.86], [-2.75, 5.31, 28.52], [-3.86, 5.54, 28.87], [-1.65, 5.09, 28.2], [-0.17, 1.46, 29.1], [-9.57, 11.58, 43.84], [-6.54, 11.32, 43.65], [-9.73, 14.62, 43.64], [-10.3, 10.83, 43.33], [-7.05, 7.63, 43.5], [-7.92, 8.4, 43.65], [-6.17, 6.86, 43.36], [-6.75, 14.35, 42.8], [-4.62, 10.04, 41.43], [-12.14, 12.14, 40.46], [-4.66, 13.16, 40.6], [-5.21, 9.46, 40.59], [-8.39, 12.64, 40.61], [-9.21, 13.48, 40.63], [-7.56, 11.8, 40.58], [-5.8, 8.88, 39.76], [-10.02, 10.77, 38.3], [-7.08, 10.77, 37.38], [-10.1, 14.12, 37.59], [-6.46, 14.59, 37.49], [-3.24, 11.39, 37.48], [-4.33, 11.74, 37.73], [-6.43, 6.75, 37.23], [-7.16, 14.12, 36.67], [-4.97, 9.4, 35.29], [-8.45, 15.82, 34.37], [-5.05, 12.75, 34.58], [-5.69, 8.94, 34.47], [-8.89, 12.16, 34.47], [-9.98, 12.51, 34.72], [-7.8, 11.8, 34.21], [-6.39, 8.47, 33.65], [-6.32, 14.6, 32.29], [-7.57, 10.21, 31.19], [-10.83, 13.48, 31.34], [-7.0, 13.98, 31.55], [-3.77, 10.68, 31.59], [-4.65, 11.41, 31.83], [-2.88, 9.93, 31.37], [-7.68, 13.36, 30.83], [-5.75, 8.61, 29.15], [-8.49, 15.33, 28.06], [-6.35, 10.96, 27.0], [-6.66, 7.93, 28.8], [-9.63, 11.61, 28.55], [-10.08, 12.69, 28.5], [-9.19, 10.52, 28.6], [-3.28, 11.56, 28.45]], "relaxed_positions_A": [[-4.29, 12.85, 6.56], [-4.28, 12.84, 8.51], [-8.57, 10.7, 8.47], [-6.43, 8.56, 8.47], [-6.42, 10.7, 10.53], [-8.56, 8.57, 10.48], [-6.42, 10.7, 12.51], [-6.42, 8.56, 12.51], [-8.56, 10.7, 12.51], [-8.56, 8.56, 14.37], [-6.42, 10.7, 14.49], [-8.56, 8.56, 16.35], [-8.56, 10.7, 16.35], [-6.42, 8.56, 16.35], [-6.42, 10.7, 18.22], [-4.28, 12.84, 18.33], [-6.42, 10.7, 20.2], [-6.42, 8.56, 20.2], [-8.56, 10.7, 20.2], [-4.32, 12.85, 21.94], [-6.42, 10.7, 22.19], [-4.4, 12.93, 23.93], [-8.55, 10.79, 24.17], [-6.54, 8.62, 24.14], [-8.63, 8.71, 25.96], [-8.57, 12.85, 6.56], [-8.57, 12.84, 8.51], [-8.57, 14.98, 8.47], [-6.43, 12.84, 8.47], [-10.7, 10.7, 10.53], [-8.56, 12.85, 10.48], [-10.7, 10.7, 12.51], [-6.42, 12.84, 12.51], [-8.56, 14.98, 12.51], [-8.56, 12.84, 14.37], [-6.42, 14.98, 14.49], [-8.56, 12.84, 16.35], [-8.56, 14.98, 16.35], [-6.42, 12.84, 16.35], [-10.7, 10.7, 18.22], [-8.56, 12.84, 18.33], [-10.7, 10.7, 20.2], [-6.42, 12.84, 20.2], [-8.56, 14.98, 20.2], [-8.62, 12.92, 22.02], [-10.68, 10.69, 22.2], [-8.7, 12.94, 24.02], [-8.72, 15.07, 24.37], [-6.53, 12.9, 24.21], [-8.57, 12.89, 26.07], [-0.01, 8.56, 6.56], [-0.0, 8.56, 8.51], [-4.29, 6.42, 8.47], [-2.14, 4.28, 8.47], [-2.14, 6.42, 10.53], [-4.28, 4.29, 10.48], [-2.14, 6.42, 12.51], [-2.14, 4.28, 12.51], [-4.28, 6.42, 12.51], [-4.28, 4.28, 14.37], [-2.14, 6.42, 14.49], [-4.28, 4.28, 16.35], [-4.28, 6.42, 16.35], [-2.14, 4.28, 16.35], [-2.14, 6.42, 18.22], [0.0, 8.56, 18.33], [-2.14, 6.42, 20.2], [-2.14, 4.28, 20.2], [-4.28, 6.42, 20.2], [-0.09, 8.56, 22.03], [-2.14, 6.4, 22.2], [-0.14, 8.62, 24.03], [-4.32, 6.48, 24.24], [-2.27, 4.21, 24.19], [-0.08, 8.56, 26.09], [-4.29, 8.56, 6.56], [-4.28, 8.56, 8.51], [-4.29, 10.7, 8.47], [-2.14, 8.56, 8.47], [-6.42, 6.42, 10.53], [-4.28, 8.57, 10.48], [-6.42, 6.42, 12.51], [-2.14, 8.56, 12.51], [-4.28, 10.7, 12.51], [-4.28, 8.56, 14.37], [-2.14, 10.7, 14.49], [-4.28, 8.56, 16.35], [-4.28, 10.7, 16.35], [-2.14, 8.56, 16.35], [-6.42, 6.42, 18.22], [-4.28, 8.56, 18.33], [-6.42, 6.42, 20.2], [-2.14, 8.56, 20.2], [-4.28, 10.7, 20.2], [-4.27, 8.58, 21.99], [-6.42, 6.43, 22.2], [-4.4, 8.62, 23.98], [-4.44, 10.78, 24.22], [-2.27, 8.65, 24.35], [-4.52, 8.68, 26.03], [4.27, 4.28, 6.56], [4.28, 4.28, 8.51], [-0.01, 2.14, 8.47], [-10.71, 12.84, 8.47], [2.14, 2.14, 10.53], [0.0, 0.0, 10.48], [2.14, 2.14, 12.51], [-10.7, 12.84, 12.51], [0.0, 2.14, 12.51], [0.0, 0.0, 14.37], [2.14, 2.14, 14.49], [0.0, 0.0, 16.35], [0.0, 2.14, 16.35], [-10.7, 12.84, 16.35], [2.14, 2.14, 18.22], [4.28, 4.28, 18.33], [2.14, 2.14, 20.2], [-10.7, 12.84, 20.2], [0.0, 2.14, 20.2], [-8.57, 17.06, 21.98], [-10.68, 14.99, 22.2], [4.15, 4.35, 23.97], [0.02, 2.19, 23.97], [-10.84, 12.8, 24.28], [-0.27, 0.29, 26.0], [-0.01, 4.28, 6.56], [-0.0, 4.28, 8.51], [-0.01, 6.42, 8.47], [2.14, 4.28, 8.47], [-2.14, 2.14, 10.53], [0.0, 4.29, 10.48], [-2.14, 2.14, 12.51], [2.14, 4.28, 12.51], [0.0, 6.42, 12.51], [0.0, 4.28, 14.37], [2.14, 6.42, 14.49], [0.0, 4.28, 16.35], [0.0, 6.42, 16.35], [2.14, 4.28, 16.35], [-2.14, 2.14, 18.22], [0.0, 4.28, 18.33], [2.14, 6.42, 20.2], [2.14, 4.28, 20.2], [0.0, 6.42, 20.2], [-0.04, 4.35, 21.93], [-2.14, 2.16, 22.19], [-0.15, 4.32, 23.91], [-0.13, 6.45, 24.29], [2.0, 4.46, 24.15], [-0.12, 4.12, 25.92], [-3.16, 5.19, 43.8], [-0.13, 4.93, 43.61], [-3.32, 8.23, 43.6], [-3.89, 4.44, 43.29], [-0.64, 1.24, 43.46], [-1.52, 2.01, 43.61], [0.24, 0.46, 43.32], [-0.34, 7.96, 42.76], [1.79, 3.65, 41.39], [-5.73, 5.75, 40.42], [1.75, 6.77, 40.56], [1.19, 3.07, 40.55], [-1.98, 6.25, 40.57], [-2.81, 7.09, 40.59], [-1.16, 5.41, 40.54], [0.61, 2.49, 39.72], [-3.61, 4.38, 38.26], [-0.68, 4.38, 37.34], [-3.7, 7.73, 37.55], [-0.05, 8.2, 37.45], [3.17, 4.99, 37.44], [2.08, 5.35, 37.69], [-0.02, 0.35, 37.18], [-0.76, 7.73, 36.62], [1.44, 3.01, 35.25], [-2.05, 9.43, 34.33], [1.36, 6.36, 34.54], [0.72, 2.54, 34.43], [-2.48, 5.76, 34.43], [-3.58, 6.12, 34.68], [-1.4, 5.4, 34.17], [0.01, 2.08, 33.61], [0.16, 8.25, 32.25], [-1.1, 3.92, 31.16], [-4.33, 7.08, 31.51], [-0.54, 7.64, 31.52], [2.59, 4.37, 31.47], [1.8, 5.23, 31.57], [3.39, 3.51, 31.38], [-1.25, 7.05, 30.8], [1.38, 3.21, 28.72], [-2.39, 8.52, 28.08], [1.61, 6.18, 27.18], [0.61, 2.34, 28.87], [-2.68, 5.27, 28.57], [-3.78, 5.41, 28.96], [-1.57, 5.14, 28.19], [-0.18, 1.48, 29.08], [-9.58, 11.61, 43.8], [-6.55, 11.35, 43.61], [-9.74, 14.65, 43.6], [-10.31, 10.86, 43.29], [-7.06, 7.66, 43.46], [-7.94, 8.43, 43.61], [-6.18, 6.89, 43.32], [-6.76, 14.38, 42.76], [-4.63, 10.07, 41.39], [-12.15, 12.17, 40.42], [-4.67, 13.19, 40.56], [-5.23, 9.49, 40.55], [-8.4, 12.67, 40.57], [-9.23, 13.51, 40.59], [-7.58, 11.83, 40.54], [-5.81, 8.91, 39.72], [-10.03, 10.8, 38.26], [-7.1, 10.8, 37.34], [-10.12, 14.15, 37.55], [-6.47, 14.62, 37.45], [-3.25, 11.42, 37.44], [-4.34, 11.77, 37.69], [-6.45, 6.78, 37.18], [-7.18, 14.15, 36.62], [-4.98, 9.43, 35.25], [-8.47, 15.85, 34.33], [-5.07, 12.78, 34.54], [-5.7, 8.97, 34.43], [-8.9, 12.19, 34.43], [-10.0, 12.54, 34.68], [-7.82, 11.83, 34.17], [-6.41, 8.5, 33.61], [-6.34, 14.64, 32.19], [-7.57, 10.24, 31.25], [-10.83, 13.49, 31.42], [-7.02, 14.01, 31.46], [-3.78, 10.7, 31.5], [-4.65, 11.44, 31.74], [-2.89, 9.95, 31.26], [-7.7, 13.39, 30.73], [-5.82, 8.56, 29.13], [-8.52, 15.3, 28.01], [-6.32, 10.93, 26.97], [-6.72, 7.88, 28.77], [-9.62, 11.62, 28.56], [-10.16, 12.67, 28.56], [-9.11, 10.57, 28.57], [-3.34, 11.5, 28.43]], "largest_force_eV_per_A": 0.052}, "notes_on_the_results": {"warnings": ["The slab of CsN₃ carries a field, by which its levels are put 0.18 eV higher at the interface than in its middle. The values are less sure for that.", "In r²SCAN's narrower gaps the two crystals' bands overlap, so charge that passes between them may make the offsets too small.", "The joined cell has rearranged, moving an atom of Cs in CsN₃ by 2.1 Å, and another search could end elsewhere.", "The calculated cell of PbF₄ differs in shape from its measured one by over 5%, so the fit and the strains may not be the real crystal's.", "Alone, the slab of CsN₃ has rearranged, moving an atom of N by 1.6 Å, much as in the joined cell. Its bare levels are that slab's, and the work is measured against it.", "In the joined cell, through much of the slab of CsN₃, some distances between neighbours have changed by about 0.4 Å beyond any strain, so it may no longer have the structure that is named."]}, "run_times": ["structure search with the learned potential PET-MAD and D3 (246 atoms): 1,413 s on 16 vCPUs (AMD EPYC).", "r²SCAN+rVV10 potentials and edges of a bulk crystal in our DFT code, 2 runs (5 to 8 atoms): 5 to 6 s each on 16 vCPUs (AMD EPYC).", "HSE06 band edges of a bulk crystal in our DFT code, 2 runs (5 to 8 atoms): 6 to 7 s each on 16 vCPUs (AMD EPYC).", "r²SCAN+rVV10 relaxation of a slab in our DFT code, 3 runs (96 to 246 atoms): 72 to 1,453 s each on 16 vCPUs (AMD EPYC, Intel Xeon).", "r²SCAN+rVV10 single point of a slab in our DFT code, 3 runs (96 to 246 atoms): 52 to 433 s each on 16 vCPUs (Intel Xeon)."]}